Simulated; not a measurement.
{"formula": "Mo2SeS3", "space_group": "P3m1", "property": "Raman spectrum", "method": {"name": "harmonic modes at Γ, from force constants by displacements in r²SCAN+rVV10, and Born charges and Raman tensors by perturbation theory in r²SCAN, with Placzek's formula for a powder's areas at 532 nm and 300 K, off resonance", "program": "The DFT code, with our own scripts for the modes, their symmetries and their areas", "known_error": "In our tests on 40 insulators, half of 110 measured Raman lines were met within 1.4%, and nine in ten within 7%; the line of largest area was the one that is measured strongest in 8 of 10 crystals (whose spectra we took from memory), and no efficiency was set against a measured one."}, "notes": ["Strongest means of largest area. Widths aren't calculated, and a narrow line may stand taller.", "Only a few kinds of bond are examined in naming a mode's motion, so it may also stretch others.", "Polar modes are given at their transverse frequencies, with only the Raman area that is scattered within about 15 cm⁻¹ of those. Their longitudinal and oblique waves scatter at other frequencies, and are left out of the lines, the total and the shares."], "caution": "Some of these results are doubtful; see the notes after them.", "structure": {"cell": {"a": 3.205, "c": 12.595}, "sites": [["Mo", "1a", 0, 0, 0], ["Mo", "1b", "1/3", "2/3", 0.4899], ["Se", "1a", 0, 0, 0.6252], ["S", "1a", 0, 0, 0.3682], ["S", "1b", "1/3", "2/3", 0.1228], ["S", "1b", "1/3", "2/3", 0.8773]], "relaxed_in": "r²SCAN+rVV10", "starting_structure": "a calculated one from the Materials Project"}, "values": {"lines_allowed_by_symmetry": 10, "strongest_line_cm-1": 296, "strongest_line_percent_of_area": 34, "strongest_line_efficiency_1e-9_per_cm_per_sr": 1800, "total_efficiency_1e-9_per_cm_per_sr": 5200, "lines": [{"frequency_cm-1": 29, "symmetry": "E", "area_percent_of_strongest": null, "kinetic_energy_and_motion": "Mo 54%, S 29%, Se 17%"}, {"frequency_cm-1": 52, "symmetry": "A1", "area_percent_of_strongest": "<1", "kinetic_energy_and_motion": "Mo 55%, S 28%, Se 17%"}, {"frequency_cm-1": 209, "symmetry": "E", "area_percent_of_strongest": 2, "kinetic_energy_and_motion": "Se 58%, S 27%, Mo 15%; stretches Mo–Se"}, {"frequency_cm-1": 282, "symmetry": "E", "area_percent_of_strongest": "<1", "kinetic_energy_and_motion": "S 100%"}, {"frequency_cm-1": 296, "symmetry": "A1", "area_percent_of_strongest": 100, "kinetic_energy_and_motion": "Se 60%, Mo 21%, S 19%; stretches Mo–Se"}, {"frequency_cm-1": 357, "symmetry": "E", "area_percent_of_strongest": 40, "kinetic_energy_and_motion": "S 57%, Mo 39%; stretches Mo–S"}, {"frequency_cm-1": 378, "symmetry": "E", "area_percent_of_strongest": 81, "kinetic_energy_and_motion": "S 60%, Mo 40%; stretches Mo–S"}, {"frequency_cm-1": 411, "symmetry": "A1", "area_percent_of_strongest": 65, "kinetic_energy_and_motion": "S 100%; stretches Mo–S"}, {"frequency_cm-1": 447, "symmetry": "A1", "area_percent_of_strongest": 5, "kinetic_energy_and_motion": "S 66%, Mo 33%; stretches Mo–S"}, {"frequency_cm-1": 466, "symmetry": "A1", "area_percent_of_strongest": "<1", "kinetic_energy_and_motion": "S 61%, Mo 39%; stretches Mo–S"}], "optical_modes_by_where_symmetry_allows_them": {"Raman and infrared": "5A1 + 5E"}, "mean_electronic_permittivity": 12.11}, "ground_state": {"method": "r²SCAN+rVV10", "program": "dft", "energy_above_hull_meV_per_atom": 7, "magnetic_order": "none"}, "notes_on_the_results": {"notes": ["Its lines under 50 cm⁻¹ aren't counted among the strongest, in the shares or in the efficiencies. They lie close to the laser's own line, and their areas go nearly as the inverse square of an unsure frequency. As calculated, and in percent of the strongest line above 50 cm⁻¹, the area is 21 at 29 cm⁻¹.", "The line at 378 cm⁻¹ is 81% as strong as the strongest, so a small error could make them change places.", "In the vibration at 296 cm⁻¹, with the largest move of an atom taken as 0.1 Å, the first-order changes of length include 0.00 to +0.02 Å for Mo–S (2.40 to 2.41 Å long) and +0.10 Å for Mo–Se (2.52 Å long).", "With a least direct gap of only 1.32 eV in r²SCAN+rVV10, the Raman strengths are rough, and in our test a gap of 1.2 eV gave ZnO the wrong strongest line. They grow fast as a gap narrows, so any error in the gap shows in them, and a laser of 2.33 eV that is near the real gap, or above it, gives other strengths, by resonance.", "A separate calculation of its harmonic spectrum, by frozen waves, found no imaginary mode at its own wavevectors.", "The remaining notes are on the crystal's structure and ground state.", "An estimate puts this formula's other structure higher. It rests on a stored DFT result in the DFT code's r²SCAN, shifted by a fit to the scale of the DFT code's r²SCAN+rVV10. Only the shift depends on a structure that a learned potential relaxed.", "At its size, the gap in r²SCAN+rVV10 is typically 20 to 40% too narrow, by our tests, and can be under half the real one."]}, "run_times": {"this_property": ["r²SCAN+rVV10 finite-difference Γ-point phonons with their ground state (6 atoms, 225 k-points): 95 s on 4 vCPUs (Intel Xeon Platinum 8488C).", "r²SCAN DFPT permittivity and Born charges with their ground state (6 atoms, 225 k-points, further k-points of its own for the field's response): 22 s on 4 vCPUs (AMD EPYC 9R45).", "r²SCAN DFPT Raman tensors and χ⁽²⁾ with their ground state (6 atoms, 98 k-points, 432-point k-mesh for the density and further k-points of its own for the field's response): 51 s on 16 vCPUs (AMD EPYC).", "Together these used 21 vCPU-minutes."]}}